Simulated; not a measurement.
{"formula": "Zr(SeO4)2", "space_group": "Pnma", "property": "band gap", "method": {"name": "HSE06, without phonons or spin–orbit coupling, but for the values that name the coupling", "program": "dft", "known_error": "In our tests on crystals other than halides to which it gave 4 to 6 eV, HSE06 missed 14 measured band gaps by 0.4 eV on average, nearly always too narrow, and 28 edges of absorption by as much, either way."}, "values": {"band_gap_eV": 4.88, "gap_type": "direct", "valence_top_at": "Γ", "conduction_bottom_at": "Γ", "least_direct_gap_eV": 4.88, "band_gap_with_spin_orbit_eV": 4.88}, "structure": {"cell": {"a": 8.917, "b": 5.684, "c": 11.428}, "sites": [["Zr", "4c", 0.2437, 0.25, 0.105], ["Se", "4c", 0.0005, 0.25, 0.8457], ["Se", "4c", 0.1494, 0.25, 0.4064], ["O", "4c", 0.0611, 0.25, 0.9816], ["O", "4c", 0.1238, 0.25, 0.745], ["O", "4c", 0.2752, 0.25, 0.3021], ["O", "4c", 0.4783, 0.25, 0.1464], ["O", "8d", 0.113, 0.5213, 0.168], ["O", "8d", 0.1708, 0.0129, 0.4858]], "relaxed_in": "r²SCAN", "starting_structure": "a calculated one from the Open Quantum Materials Database"}, "ground_state": {"method": "r²SCAN", "program": "dft", "energy_above_hull_meV_per_atom": 31, "band_gap_eV": 3.61, "magnetic_order": "none"}, "notes_on_the_results": {"notes": ["Spin–orbit coupling doesn't change the gap in r²SCAN on this structure, and so is taken not to change HSE06's."]}, "run_times": {"this_property": ["HSE06 single point with band energies (44 atoms, 18 k-points, bands at 7 k-points): 38 s on 32 vCPUs (Intel Xeon).", "r²SCAN+SOC single point with band energies (44 atoms, 16 k-points, with a search for the band edges over many further k-points): 60 s on 16 vCPUs (Intel Xeon).", "Together these used 36 vCPU-minutes.", "Of these, the runs added for a study of the band edges with spin–orbit coupling (methods run: r²SCAN+SOC) used 16 vCPU-minutes.", "A calculation may also rest on runs that weren't added for it."]}}